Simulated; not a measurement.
{"formula": "CeCuSn", "space_group": "P6_3/mmc", "property": "surface energy and work function", "of": {"face": "(0 0 0 1)", "termination": "half a plane of Ce, with CuSn at 2.06 Å beneath it as cut"}, "method": {"name": "r²SCAN on a slab", "program": "dft"}, "notes": ["The cut leaves half of one plane on each side, and a face that ends in a whole plane can have very different values.", "The cut breaks 16.9 Ce–Cu (3.33 Å) and 16.9 Ce–Sn (3.33 Å) bonds per nm², for the two new faces together.", "The slab is bare and stoichiometric. A learned potential (PET-OMat) chose its cut and starting positions, from which r²SCAN relaxed it, with its middle held.", "The values leave out spin–orbit coupling.", "The remaining notes are on the crystal's structure and ground state.", "A real form can lie above another if it is made at high pressure or temperature. DFT can also misrank two forms, as r²SCAN puts rutile above anatase, and hcp Co above bcc.", "r²SCAN leaves the 4f electron of trivalent Ce at the Fermi level, which can make an insulator a metal. A partly filled 4f shell has several states in r²SCAN, and a calculation can end in one that is up to 0.1 eV per atom above the lowest.", "r²SCAN can give a metal moments that are too large, or that the real one lacks, and can choose the wrong order."], "caution": "Some of these results are doubtful; see the notes after them.", "values": {"surface_energy_J_per_m2": null, "work_function_eV": null}, "structure": {"cell": {"a": 4.533, "c": 8.24}, "sites": [["Ce", "2a", 0, 0, 0], ["Cu", "2c", "1/3", "2/3", 0.25], ["Sn", "2d", "1/3", "2/3", 0.75]], "relaxed_in": "r²SCAN", "starting_structure": "a calculated one from the Materials Project", "slab": {"atoms": 24, "thickness_A": 16.5, "surface_cell": {"a": 4.53, "b": 7.85, "gamma": 90.0}}}, "ground_state": {"method": "r²SCAN", "program": "dft", "energy_above_hull_meV_per_atom": 9, "magnetic_order": "ferromagnetic", "kind_of_order_is_decided_in_this_method": false}, "notes_on_the_results": {"notes": ["Those differ slightly, which adds to the error of any difference between the runs, and can by itself fail a check.", "The slab, or the cell that it's set against, may not have kept the crystal's state of spins and orbitals. So its figures are unreliable, and none is given as a value.", "The remaining notes are on the crystal's structure and ground state.", "The crystal lies 9 meV per atom above another structure of this formula, one from OQMD in space group F-43m.", "The magnetic order is undecided, since the lowest states are too close to rank with confidence."], "on_the_method": {"known_error": "None applies, since it gives no value."}}, "run_times": {"this_property": ["The learned potential PET-OMat, first guess at the structure, which DFT may not use (6 atoms): 11 s on 4 vCPUs (AMD EPYC).", "The learned potential PET-OMat, screening and relaxations of candidate slabs, 3 runs (at most 96 atoms): from 37 s (1 face) to 3.8 min (13 faces) on 16 vCPUs, summing to 5.8 min.", "r²SCAN relaxation in a fixed cell, 3 runs (spin-polarised, cell with vacuum): from 4.7 min (12 atoms, 64 k-points, 7 steps) to 1.7 h (18 atoms, 40 k-points, 6 steps) on 16 vCPUs, summing to 2.3 h.", "r²SCAN relaxation in a fixed cell (24 atoms, 40 k-points, spin-polarised, cell with vacuum, 6 steps): 49 min on 32 vCPUs (AMD EPYC).", "r²SCAN single point, with its SCF unconverged, 3 runs (spin-polarised, cell with vacuum): from 17 min (18 atoms, 84 k-points) to 20 min (24 atoms, 84 k-points) on 16 vCPUs (AMD EPYC), summing to 55 min.", "r²SCAN single point, 3 runs (spin-polarised, cell with vacuum): from 24 min (18 atoms, 84 k-points) to 61 min (24 atoms, 84 k-points) on 32 vCPUs, summing to 2.2 h.", "r²SCAN single point, 2 runs (12 atoms, spin-polarised): 4.7 min (672 k-points) and 11 min (144 k-points, cell with vacuum) on 16 vCPUs (AMD EPYC).", "r²SCAN single point, 2 runs (6 atoms, spin-polarised): 2.3 min (1,152 k-points) and 10 min (1,428 k-points) on 4 vCPUs (AMD EPYC).", "r²SCAN single point (6 atoms, 1,380 k-points, spin-polarised): 4.2 min on 4 vCPUs (AMD EPYC).", "r²SCAN relaxation in a fixed cell, with its SCF unconverged, 2 runs (40 k-points, spin-polarised, cell with vacuum): 10 min (18 atoms) and 13 min (24 atoms) on 16 vCPUs (AMD EPYC).", "Together these used 160 vCPU-hours.", "These runs were for 4 cuts of its faces together."]}}